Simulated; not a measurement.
{"formula": "Y4CO3", "space_group": "P2/c", "property": "relaxed structure and formation energy", "method": {"name": "r²SCAN", "program": "dft", "known_error": "On oxides and halides in our tests, it missed measured formation enthalpies by 0.07 eV per atom and volumes by 1% on average. Its competing phases and elements may have used any of our builds. Put on one zero, their energies agreed within 0.13 meV per atom in nine of ten, but about one magnetic run in fifty ended in another state."}, "notes": ["A learned potential took the relaxation's first steps, and DFT finished it. No distortion of lower symmetry was looked for, except any that an order of spins or orbitals brings, so the crystal may be unstable against one.", "The hull is built from a list of measured and predicted phases of these elements, in the same method. Most of those were relaxed by a learned potential and then loosely by DFT, which in a few left the potential's cell as it was.", "In our tests the cohesive energies of 22 transition metals missed by 0.4 eV per atom on average, and a compound carries its elements' errors in proportion.", "The states at the Fermi level are averaged over about 0.1 eV.", "A label such as Y1 counts that element's sites, in the structure's order.", "The formation energy is relative to hcp Y (ferromagnetic in r²SCAN, unlike the real metal; the moments lower that metal by about 40 meV per Y atom), graphite and O₂ molecules.", "Our list of phases has no other structure of this formula, so none was compared."], "values": {"formation_energy_eV_per_atom": -2.564, "energy_above_hull_meV_per_atom": 41, "cohesive_energy_eV_per_atom": 6.64, "band_gap_eV": 0.0, "states_at_fermi_level_per_eV_per_atom": 0.25, "unenhanced_sommerfeld_coefficient_mJ_per_K2_per_mol_of_atoms": 0.59, "density_g_per_cm3": 5.95, "volume_Å3_per_atom": 14.51, "magnetic_order": "none", "dimensions_of_bonding": 3, "is_polar": false, "nearest_neighbours_Å": {"Y–C": 2.37, "Y–O": 2.4}, "neighbours": {"Y1": "2 C at 2.41 and 2.44 Å and 4 O (1 at 2.46, 2 at 2.47 and 1 at 2.50 Å) [YC₂O₄ octahedron]", "Y2": "1 C at 2.37 Å and 5 O at 2.40 to 2.46 Å [YCO₅ octahedron]", "C": "6 Y (2 at 2.37, 2 at 2.41 and 2 at 2.44 Å)", "O1": "6 Y (2 at 2.42, 2 at 2.44 and 2 at 2.47 Å)", "O2": "6 Y (2 at 2.43, 2 at 2.46 and 2 at 2.50 Å)", "O3": "6 Y (2 at 2.40, 2 at 2.46 and 2 at 2.47 Å)"}, "shortest_distances_of_other_pairs_Å": {"Y–Y": 3.37}, "lowest_mixture_of_other_formulas": [{"formula": "Y3CO2", "space_group": "Immm", "share_of_atoms": 0.75, "formation_energy_eV_per_atom": -2.398, "structure_is_from": "Alexandria"}, {"formula": "Y2O3", "space_group": "Ia-3", "share_of_atoms": 0.208, "formation_energy_eV_per_atom": -3.871, "structure_is_from": "the Materials Project"}, {"formula": "Y", "share_of_atoms": 0.042}], "energy_above_that_mixture_meV_per_atom": 41}, "structure": {"cell": {"a": 5.963, "b": 6.906, "c": 5.975, "beta": 109.35}, "sites": [["Y", "4g", 0.2452, 0.1206, -0.0001], ["Y", "4g", 0.246, 0.3704, 0.4949], ["C", "2e", 0, 0.131, 0.25], ["O", "2e", 0, 0.6206, 0.25], ["O", "2f", 0.5, 0.3809, 0.25], ["O", "2f", 0.5, 0.8663, 0.25]], "relaxed_in": "r²SCAN", "before_relaxation": {"source": "a calculated one from the Alexandria database", "space_group": "P2/c", "cell": {"a": 6, "b": 6.966, "c": 6.01, "beta": 109.4}, "sites": [["Y", "4g", 0.2444, 0.1197, 0], ["Y", "4g", 0.2461, 0.3692, 0.4942], ["C", "2e", 0, 0.1305, 0.25], ["O", "2e", 0, 0.6201, 0.25], ["O", "2f", 0.5, 0.3811, 0.25], ["O", "2f", 0.5, 0.8664, 0.25]]}}, "notes_on_the_results": {"notes": ["Through its 2 C and 4 O, Y1 shares edges with 12 Y, and corners with 6 Y (Y–C/O–Y 176 to 179°). Through its 1 C and 5 O, Y2 shares edges with 12 Y, and corners with 6 Y (Y–C/O–Y 177 to 179°).", "The relaxed crystal is itself among the listed phases, one from Alexandria.", "No lower state came from starting with parallel spins."]}, "run_times": {"relaxation_and_ground_state": ["The learned potential PET-MAD, first guess at the structure, which DFT may not use (16 atoms): 11 s on 4 vCPUs (Intel Xeon).", "r²SCAN single point, 5 runs (16 atoms): from 8 s (144 k-points, light settings) to 35 s (392 k-points) on 4 vCPUs, summing to 1.7 min.", "r²SCAN relaxation, 2 runs (16 atoms): 55 s (180 k-points, 5 steps) and 57 s (392 k-points, 4 steps) on 4 vCPUs (Intel Xeon).", "r²SCAN single point with band energies (16 atoms, 192 k-points, bands at 303 k-points): 2.0 min on 4 vCPUs (Intel Xeon Platinum 8175M).", "Together these used 23 vCPU-minutes."]}}